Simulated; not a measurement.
{"formula": "C13H12ClNO", "space_group": "P2_1", "property": "electric field gradients and quadrupole couplings", "method": {"name": "r²SCAN+rVV10", "program": "dft", "known_error": "In our tests on 74 crystals, 83 quadrupole couplings of various elements lay typically 10% from the measured ones, and within 25% four times in five, though small ones can be far off."}, "notes": ["The gradients are for atoms at rest. Vzz is the tensor's principal value of largest size. A coupling is the size of eQVzz/h, for the isotope's tabulated quadrupole moment Q (Stone, IAEA, INDC(NDS)-0833, 2021). A site's number counts its element's sites in the structure's order.", "Our tests had no ²H, and no ¹⁴N in a molecule. Where water or a CH₃, NH₃ or NH₄ group turns, a measured coupling is an average, and can be far smaller.", "The remaining notes are on the crystal's structure and ground state.", "In a crystal of molecules, the gap in r²SCAN+rVV10 was typically 35 to 45% narrower than by G₀W₀ in our tests."], "caution": "Some of these results are doubtful; see the notes after them.", "values": {"sites": {"C1": {"Vzz_1e21_V_per_m2": 3.0, "asymmetry": 0.39}, "C2": {"Vzz_1e21_V_per_m2": 4.7, "asymmetry": 0.09}, "C3": {"Vzz_1e21_V_per_m2": 3.2, "asymmetry": 0.21}, "C4": {"Vzz_1e21_V_per_m2": 2.55, "asymmetry": 0.33}, "C5": {"Vzz_1e21_V_per_m2": 3.26, "asymmetry": 0.35}, "C6": {"Vzz_1e21_V_per_m2": 2.52, "asymmetry": 0.34}, "C7": {"Vzz_1e21_V_per_m2": 3.22, "asymmetry": 0.21}, "C8": {"Vzz_1e21_V_per_m2": 3.81, "asymmetry": 0.09}, "C9": {"Vzz_1e21_V_per_m2": -3.04, "asymmetry": 0.65}, "C10": {"Vzz_1e21_V_per_m2": -3.02, "asymmetry": 0.64}, "C11": {"Vzz_1e21_V_per_m2": 2.46, "asymmetry": 0.47}, "C12": {"Vzz_1e21_V_per_m2": 2.24, "asymmetry": 0.52}, "C13": {"Vzz_1e21_V_per_m2": 3.86, "asymmetry": 0.12}, "H1": {"Vzz_1e21_V_per_m2": 2.84, "asymmetry": 0.07, "isotope": "2H", "quadrupole_coupling_size_MHz": 0.196, "highest_NQR_line_MHz": 0.151}, "H2": {"Vzz_1e21_V_per_m2": 2.71, "asymmetry": 0.07, "isotope": "2H", "quadrupole_coupling_size_MHz": 0.187, "highest_NQR_line_MHz": 0.143}, "H3": {"Vzz_1e21_V_per_m2": 2.6, "asymmetry": 0.04, "isotope": "2H", "quadrupole_coupling_size_MHz": 0.18, "highest_NQR_line_MHz": 0.136}, "H4": {"Vzz_1e21_V_per_m2": 2.87, "asymmetry": 0.06, "isotope": "2H", "quadrupole_coupling_size_MHz": 0.198, "highest_NQR_line_MHz": 0.152}, "H5": {"Vzz_1e21_V_per_m2": 3.83, "asymmetry": 0.12, "isotope": "2H", "quadrupole_coupling_size_MHz": 0.265, "highest_NQR_line_MHz": 0.207}, "H6": {"Vzz_1e21_V_per_m2": 2.72, "asymmetry": 0.06, "isotope": "2H", "quadrupole_coupling_size_MHz": 0.188, "highest_NQR_line_MHz": 0.143}, "H7": {"Vzz_1e21_V_per_m2": 2.77, "asymmetry": 0.05, "isotope": "2H", "quadrupole_coupling_size_MHz": 0.191, "highest_NQR_line_MHz": 0.146}, "H8": {"Vzz_1e21_V_per_m2": 2.85, "asymmetry": 0.08, "isotope": "2H", "quadrupole_coupling_size_MHz": 0.197, "highest_NQR_line_MHz": 0.151}, "H9": {"Vzz_1e21_V_per_m2": 2.4, "asymmetry": 0.2, "isotope": "2H", "quadrupole_coupling_size_MHz": 0.166, "highest_NQR_line_MHz": 0.133}, "H10": {"Vzz_1e21_V_per_m2": 2.69, "asymmetry": 0.05, "isotope": "2H", "quadrupole_coupling_size_MHz": 0.186, "highest_NQR_line_MHz": 0.142}, "H11": {"Vzz_1e21_V_per_m2": 2.8, "asymmetry": 0.08, "isotope": "2H", "quadrupole_coupling_size_MHz": 0.194, "highest_NQR_line_MHz": 0.149}, "H12": {"Vzz_1e21_V_per_m2": 3.73, "asymmetry": 0.13, "isotope": "2H", "quadrupole_coupling_size_MHz": 0.258, "highest_NQR_line_MHz": 0.202}, "O": {"Vzz_1e21_V_per_m2": -14.3, "asymmetry": 0.81, "isotope": "17O", "quadrupole_coupling_size_MHz": 8.86, "highest_NQR_line_MHz": 2.42}, "N": {"Vzz_1e21_V_per_m2": -3.1, "asymmetry": 0.98, "isotope": "14N", "quadrupole_coupling_size_MHz": 1.53, "highest_NQR_line_MHz": 1.52}, "Cl": {"Vzz_1e21_V_per_m2": 3.39, "asymmetry": 0.66, "Vzz_axis": "towards a neighbouring H", "isotope": "35Cl", "quadrupole_coupling_size_MHz": 6.69, "highest_NQR_line_MHz": 3.58}}}, "structure": {"cell": {"a": 5.409, "b": 14.589, "c": 6.772, "beta": 99.85}, "sites": [["C", "2a", 0.0073, 0, 0.3166], ["C", "2a", 0.07, 0.0912, 0.0222], ["C", "2a", 0.0799, 0.9282, 0.443], ["C", "2a", 0.1381, 0.0198, 0.1572], ["C", "2a", 0.1329, 0.1777, 0.7217], ["C", "2a", 0.1993, 0.1068, 0.8641], ["C", "2a", 0.2657, 0.1897, 0.5691], ["C", "2a", 0.288, 0.8735, 0.4166], ["C", "2a", 0.3446, 0.9628, 0.1315], ["C", "2a", 0.4055, 0.0487, 0.8438], ["C", "2a", 0.4186, 0.8895, 0.2634], ["C", "2a", 0.4572, 0.5627, 0.3123], ["C", "2a", 0.4733, 0.1325, 0.5539], ["H", "2a", -0.0226, 0.222, 0.7394], ["H", "2a", 0.0186, 0.4122, 0.4345], ["H", "2a", 0.0881, 0.6346, 0.9605], ["H", "2a", 0.1497, 0.5437, 0.6657], ["H", "2a", 0.2169, 0.767, 0.8591], ["H", "2a", 0.2143, 0.2429, 0.4576], ["H", "2a", 0.3441, 0.8177, 0.5208], ["H", "2a", 0.301, 0.5177, 0.3238], ["H", "2a", 0.3888, 0.4356, 0.0448], ["H", "2a", 0.4234, 0.6452, 0.5674], ["H", "2a", 0.4243, 0.3471, 0.7594], ["H", "2a", 0.505, 0.757, 0.868], ["O", "2a", 0.3475, 0.7228, 0.8442], ["N", "2a", 0.4674, 0.98, 0.9775], ["Cl", "2a", 0.1466, 0.3381, 0.1186]], "relaxed_in": "r²SCAN+rVV10", "starting_structure": "a measured one from the Crystallography Open Database"}, "ground_state": {"method": "r²SCAN+rVV10", "program": "dft", "energy_above_hull_meV_per_atom": 159, "magnetic_order": "none"}, "notes_on_the_results": {"notes": ["By Löwdin's projections, Cl's p orbital along the axis of Vzz holds 1.84 electrons, and the two across it 1.92 each on average. These counts move charge from anions to cations, so they compare only between sites with like neighbours, and to about 0.03 electron. In our tests an imbalance of under 0.2 electron followed the gradient poorly.", "Where the asymmetry is near 1, Vzz's sign and axis say little.", "The remaining notes are on the crystal's structure and ground state.", "Its volume ends 5% smaller than in the measured structure from which it began. The calculation leaves out thermal and zero-point expansion."]}, "run_times": {"this_property": ["r²SCAN+rVV10 single point with electric field gradients (56 atoms, 80 k-points): 25 s on 16 vCPUs (AMD EPYC).", "r²SCAN+rVV10 single point (56 atoms, 80 k-points): 29 s on 16 vCPUs (AMD EPYC).", "Together these used 14 vCPU-minutes."]}}